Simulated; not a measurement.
{"material": "amorphous Hf₆₄Zr₂₄Mg₁₂ oxide", "nominal_atomic_percent": {"Hf": 22.22, "Mg": 4.17, "O": 65.28, "Zr": 8.33}, "how_its_cells_were_made": "The learned potential PET-MAD-S 1.6 cooled 6 melts of about 99 atoms (starting temperature 4200 to 4500 K) at 92 to 300 K/ps, with its pressure corrected to DFT's, to 45% of their starting temperature, and then to 300 K in a few ps. VASP, in r²SCAN+rVV10 without spin, then relaxed each glass's atoms and volume at 0 K. Springs kept the hot anions from pairing. So fast a quench leaves more disorder than a real glass has, and the composition may really crystallise or unmix.", "cell": "Number 4 of 6. One cell's values scatter about the glass's.", "atoms_in_the_cell": {"Hf": 22, "Mg": 4, "O": 64, "Zr": 8}, "structure": {"method": "A learned potential's quench, last relaxed in r²SCAN+rVV10 by our DFT code.", "cubic_cell_side_angstrom": 10.472, "positions_angstrom": {"Hf": [[6.8, 8.55, 6.57], [3.61, 4.71, 4.18], [5.89, 4.6, 0.08], [1.09, 8.3, 5.81], [6.55, 6.01, 3.12], [4.16, 10.06, 7.59], [2.21, 10.26, 2.32], [1.38, 8.95, 9.7], [1.2, 3.17, 7.06], [1.12, 3.94, 2.03], [8.6, 8.66, 4.03], [5.87, 9.52, 2.06], [4.0, 8.04, 4.36], [3.09, 1.53, 5.38], [8.37, 2.99, 1.96], [10.02, 1.26, 4.35], [5.08, 2.87, 7.88], [1.11, 7.23, 2.59], [4.69, 2.27, 2.41], [5.81, 7.95, 9.63], [9.55, 5.58, 5.07], [10.36, 1.74, 9.94]], "Mg": [[9.15, 6.88, 7.8], [3.64, 6.59, 1.09], [6.86, 0.54, 9.48], [9.28, 9.89, 1.18]], "O": [[10.08, 10.04, 9.76], [0.48, 5.29, 3.43], [1.95, 8.69, 3.9], [6.85, 9.51, 0.21], [4.99, 1.1, 8.95], [7.9, 9.73, 2.56], [7.35, 9.95, 5.19], [1.68, 5.74, 1.07], [10.05, 3.79, 5.93], [3.06, 6.5, 3.2], [2.03, 4.79, 8.01], [8.32, 5.23, 7.05], [6.16, 9.58, 8.18], [2.5, 3.7, 5.43], [6.81, 3.66, 8.91], [3.06, 3.69, 2.5], [3.99, 0.87, 1.11], [0.14, 10.4, 2.89], [4.62, 4.71, 7.11], [7.12, 6.47, 10.19], [1.51, 3.13, 0.01], [8.73, 1.46, 6.15], [0.78, 9.0, 7.69], [4.59, 6.02, 9.74], [4.33, 3.37, 9.87], [10.1, 7.89, 1.28], [2.13, 8.51, 1.17], [8.12, 2.07, 3.72], [2.73, 10.15, 6.08], [4.99, 1.22, 6.29], [6.68, 3.13, 6.43], [2.84, 7.15, 6.04], [2.9, 1.32, 3.46], [7.51, 4.83, 1.6], [5.16, 6.0, 4.74], [0.08, 6.63, 6.47], [5.07, 5.31, 1.91], [6.12, 6.86, 7.53], [8.52, 8.73, 7.7], [10.29, 7.5, 4.19], [10.0, 9.76, 5.42], [0.6, 1.4, 8.08], [5.77, 0.83, 3.3], [8.48, 1.37, 8.67], [7.64, 4.87, 4.43], [4.01, 9.47, 2.98], [10.35, 2.65, 2.86], [8.22, 7.01, 2.69], [1.42, 0.73, 0.58], [4.89, 8.11, 0.88], [4.96, 3.16, 4.26], [4.94, 8.89, 5.93], [3.05, 2.24, 7.62], [8.85, 1.5, 0.8], [9.84, 4.39, 0.88], [9.81, 6.39, 9.5], [6.32, 2.74, 1.31], [2.74, 10.28, 9.07], [5.95, 7.97, 3.4], [10.17, 3.63, 8.67], [7.88, 7.22, 5.39], [1.06, 1.65, 5.53], [4.06, 8.23, 8.48], [1.93, 7.0, 9.22]], "Zr": [[9.66, 10.37, 7.5], [8.82, 6.3, 0.8], [6.45, 5.29, 6.26], [3.09, 1.65, 9.94], [8.51, 3.14, 7.48], [0.91, 5.19, 9.65], [3.48, 6.35, 7.92], [6.71, 1.43, 5.03]]}}, "density": {"method": "The volume that VASP's r²SCAN+rVV10 gave after the learned potential's quench.", "known_error": "It was 4% from the measured density (root mean square) in 45 oxide glasses and dense films.", "g_per_cm3": 8.36}, "thermal_conductivity": {"method": "Calculated by the harmonic theory of Allen and Feldman, in r²SCAN+rVV10 without spin, by our plane-wave PAW DFT code. That relaxed the cell's atoms again at its volume, to 0.003 eV/Å, and found its force constants by perturbation theory, at 500 eV and Γ. They were interpolated to 4×4×4 wavevectors, with the long-ranged forces of the Born charges. A mode's diffusivity sums its couplings to the others by the heat flux, and we gave that sum's delta function a Gaussian's standard deviation of 1.2 meV, which is four spacings of the lower half of the modes. The modes have Bose–Einstein statistics, and the structure is frozen at every temperature. Anharmonicity, the long free paths of sound waves, any electrons' heat and a film's interfaces are left out.", "known_error": "It usually reads low, and it failed its check on films. For about 55 bulk oxide glasses at room temperature, it gave a median 0.8 of the measured value, and 0.65 to 1.1 for eight in ten. About a quarter of those were measured as diffusivities, which we multiplied by our own heat capacities. For 19 oxide and nitride films the median was 0.8 too, but that range was 0.5 to 1.6, and it predicted the changes between one laboratory's films no better than assuming none. In–Zn and In–Ga–Zn oxides read 0.45 to 0.75, and no oxide of Hf or Zr could be checked. Other temperatures are nearly unchecked, and the cold values can be much lower still, as Si₃N₄'s was at 100 K.", "at_300_k_w_per_m_k": 0.945, "along_x_y_and_z_at_300_k_w_per_m_k": [1.01, 0.901, 0.929], "by_temperature_w_per_m_k": {"100 K": 0.443, "150 K": 0.631, "200 K": 0.773, "250 K": 0.874, "300 K": 0.945, "400 K": 1.03, "500 K": 1.08, "600 K": 1.11}}, "dielectric_response": {"method": "Perturbation theory in r²SCAN+rVV10 by our DFT code, on a shifted 2×2×2 mesh, with the ions' part from the harmonic modes at Γ. One soft mode can dominate that part in a cell.", "known_error": "These weren't themselves checked against measurements. In 356 oxide cells both constants were a median 2% above those of a method in VASP, whose static constant erred by about 25% against measured oxides. That one was 1.6 to 1.8 times too high for five of nine films with much La or Zr, and only 0.4 to 0.6 of the four highest measured constants, those of Nb₂O₅, SrTa₂O₆, LaLuO₃ and a bismuth borate.", "electronic_dielectric_constant": 4.52, "static_dielectric_constant": 22.4, "mean_born_charges_e": {"Hf": 5.01, "Mg": 2.29, "O": -2.51, "Zr": 5.14}}, "notes_on_the_results": {"remarks": ["1 of the 6 melts showed Bragg peaks at first, and ended amorphous only when cooled again, faster."]}, "run_times": ["r²SCAN+rVV10 relaxation, perturbation theory with a field and Allen–Feldman sums in our DFT code (98 atoms): 624 s on 16 vCPUs (AMD EPYC)."]}